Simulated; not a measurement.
{"formula": "GeNbTe", "space_group": "P4/nmm", "property": "Bader charges", "method": {"name": "r²SCAN+rVV10, with Bader's analysis of the density", "program": "our DFT code", "known_error": "In our tests on over 100 crystals, our DFT code's and VASP's mean charges of an element differed by 0.01 e in the median, and by about 0.3 e at most, in perchlorates, where our DFT code's match a calculation with all the electrons."}, "notes": ["A Bader charge is not an oxidation state: in a salt it's usually smaller, and in an alloy it also counts how the atoms share the space.", "Our own script averages the atoms' charges, and gives any maximum of the density on a bond between two like atoms of a non-metal or metalloid to those atoms.", "Electrons between the atoms, as in an electride, count as an atom's unless the density has a maximum there.", "The values leave out spin–orbit coupling."], "values": {"mean_charges_e": {"Ge": -0.44, "Nb": 1.13, "Te": -0.69}, "mean_basin_volumes_Å3": {"Ge": 16.9, "Nb": 15.4, "Te": 33.4}}, "structure": {"origin_choice": 2, "cell": {"a": 3.619, "c": 10.038}, "sites": [["Ge", "2a", 0.75, 0.25, 0], ["Nb", "2c", 0.25, 0.25, 0.2002], ["Te", "2c", 0.25, 0.25, 0.6628]], "relaxed_in": "r²SCAN+rVV10", "starting_structure": "a calculated one from the Alexandria database"}, "ground_state": {"method": "r²SCAN+rVV10", "program": "our DFT code", "energy_above_hull_meV_per_atom": 59, "magnetic_order": "none"}, "run_times": {"this_property": ["Our DFT code, r²SCAN+rVV10 single point with Bader charges (6 atoms, 726 k-points): 32 s on 4 vCPUs (Intel Xeon)."]}}